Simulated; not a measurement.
{"formula": "WC", "space_group": "P-6m2", "property": "dilute substitutional solute", "of": {"solute": "Si"}, "method": {"name": "r²SCAN supercell, relaxed in a fixed cell and corrected for its strain", "program": "dft", "known_error": "In pure non-magnetic metals, plain r²SCAN missed 22 measured heats of solution by 0.13 eV on average and up to 0.5, 32 changes of volume by 0.6 Å³ and up to 3.8, with transition metals' the worst, and 18 bindings with a vacancy by 0.07 eV and up to 0.2, and all three heats at saturation were 0.3 to 0.7 eV too high; no compound was checked."}, "notes": ["One atom of Si took the place of one of C or W in a supercell of 64 atoms that repeats every 9.6 Å, and the atoms were relaxed in the fixed cell. Each of two unlike sites was calculated.", "No site between the atoms was calculated. Each relaxation kept its starting symmetry, so a lower form with less would have been missed. Zero-point motion and the entropy of vibrations are left out.", "The values leave out spin–orbit coupling."], "caution": "Some of these results are doubtful; see the notes after them.", "values": {"replaces": "C", "heat_of_solution_from_its_element_eV": 3.12, "chemical_potential_of_the_replaced_atom_for_that_heat_from_its_element_eV": -0.35, "heat_of_solution_at_saturation_eV": 3.59, "change_of_volume_Å3_per_solute_atom": 9.8}, "structure": {"cell": {"a": 2.912, "c": 2.836}, "sites": [["W", "1a", 0, 0, 0], ["C", "1d", "1/3", "2/3", 0.5]], "relaxed_in": "r²SCAN", "starting_structure": "a measured one from the Crystallography Open Database"}, "ground_state": {"method": "r²SCAN", "program": "dft", "energy_above_hull_meV_per_atom": 0, "magnetic_order": "none"}, "notes_on_the_results": {"notes": ["Its heat of solution on C is 3.12 eV, counted from Si (space group Fd-3m). That is for the growth of the host that favours the solute most, with a chemical potential, counted from the element at 0 K, of −0.35 eV for C, in equilibrium with elemental W. It would be 4.09 eV on W, in the growth that favours each. At saturation the heat on C is 3.59 eV, with chemical potentials, counted from the elements at 0 K, of −0.47 eV for Si and −0.35 eV for C, in equilibrium with elemental W and solid WSi₂ from the Materials Project. The higher that is, the less dissolves.", "Relaxing moves the nearest atoms: 6 W by 0.11 Å outwards on average. By the cell's stress and the host's bulk modulus, each atom of Si would swell the crystal by 9.8 Å³, or 94% of a mean atom's volume. For the fixed cell's strain, 0.12 eV has been taken off its energy there. For so large a misfit, larger cells changed the heats by up to 0.2 eV in our tests. No moment was put on the solute."]}, "run_times": {"this_property": ["Choice of a supercell: 3 s on 16 vCPUs (AMD EPYC).", "r²SCAN single point, 5 runs: from 9 s (2 atoms, 6,912 k-points) to 6.8 min (64 atoms, 6×6×6 k-mesh) on 4 vCPUs, summing to 9.1 min.", "r²SCAN single point, 2 runs (64 atoms): 48 s (3×3×3 k-mesh, spin-polarised) and 1.9 min (6×6×6 k-mesh) on 16 vCPUs (AMD EPYC).", "r²SCAN relaxation in a fixed cell, 2 runs (64 atoms, 3×3×3 k-mesh): 37 s (5 steps) and 37 s (4 steps) on 16 vCPUs (AMD EPYC).", "r²SCAN relaxation in a fixed cell, 2 runs (64 atoms, 3×3×3 k-mesh): 92 s (5 steps) and 3.2 min (4 steps) on 4 vCPUs (Intel Xeon).", "Together these used 2.0 vCPU-hours.", "Its runs, timed or not, include those on the perfect crystal, but not any shared ones behind its elements' energies and its competing phases."]}}